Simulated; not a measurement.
{"film": "amorphous In–Ga oxide (In:Ga = 1:1)", "defect": "one added H", "method": "Plane-wave PAW DFT in VASP 6.6.1, with the potentials In_d, Ga_d_GW, Zn, O and H, at 450 eV, in a periodic amorphous cell of about 72 metal atoms, made self-consistent at the one k-point (¼, ¼, ¼). Each run begins with a rough one in PBEsol, which in a charged cell gives a BRMIX warning, as it starts from neutral atoms. Every run is a single point at a structure that r²SCAN relaxed in our DFT code, in a cell that a learned potential had quenched. A defect's structure is a minimum from a search about one site. It needn't be the lowest there, nor its charge the stable one. The cell has one defect for about 100 O, and a uniform background cancels any charge. Its O are matched to the perfect film's by the least movement, which also names any vacant site, and a distance from the defect is from the nearest of that site and its H. r²SCAN and LAK are meta-GGAs, and HSE06 is a screened hybrid. A shift is a core electron's binding energy, as XPS sees it, less its element's mean in the perfect cell. An initial-state shift has no hole, and is that of the depth of r²SCAN's 1s level, for the metals too. A shift with the hole comes from the cost in total energy of taking an electron from one atom's O 1s, In 3d, Ga 2p or Zn 2p shell and out of the cell, while the valence electrons relax, without spin, and the atoms and the other core electrons are held. That cost less the 1s level's depth is set against its mean over eight O, or two atoms of that metal, drawn at random from the perfect cell, and the difference is added to the initial-state shift. A defect's cell is aligned with the perfect one on the levels of the half of the atoms that lie furthest from the defect. The atoms described are any hydroxyl's O, the nearest metal to any H on metal and, where electrons are trapped, the nearby metal or pair of metals whose spheres gain most s electrons in r²SCAN. Beside an H, those must also match the metals that hold the electrons in our DFT code. If that leaves no O or no metal, the most changed one is added, which is that within 4 Å whose 1s level the defect moves most, up or down. In, Ga and Zn count as bonded to O within 2.65, 2.35 and 2.5 Å, and to H within 2.45, 2.2 and 2.25, and H to O within 1.3.", "film's_making": "The film is modelled by 8 cubic, periodic and stoichiometric cells of 180 atoms, with no surface and no hydrogen of their own. A learned potential cooled each from a melt, at 10 K/ps from 1,900 to 700 K, at no pressure. r²SCAN relaxed the cells to zero pressure, though a cube keeps a shear stress of about 1 GPa, and aged them: it put a vacancy (neutral, and +2) or a proton at each O, or a hydride beside each metal atom, relaxed, undid that and relaxed again, and kept any form that was over 0.04 eV lower with no O–O or metal–metal bond. A wider search can still find lower ones. A sputtered or ALD film isn't made so, and its structure may differ.", "known_errors": "An initial-state shift can have the wrong sign beside a defect: in our first 450 or so defects, r²SCAN's hole added 0.4 to 1.0 eV at a hydroxyl, and took 0.3 to 1.0 eV from a metal with trapped electrons, 0.2 ± 0.1 from a hydride's metal and 0.1 ± 0.2 from an O beside a vacancy. Beside a charged defect that was alone, with no free carriers, the shifts would be roughly 0.2 eV higher for each positive charge and lower for each negative one, which can be 100% of them, and that isn't added. The few drawn atoms leave the zero of the shifts with a hole unsure by about 0.04 eV, or 8% of a shift of 0.5 eV. In five defects' cells, a cutoff of 600 eV or four k-points moved r²SCAN's shifts by at most 0.01 eV, or 2% of their mean size. Between gases, such shifts were within about 5% of those of PySCF with all electrons, though each metal had only two or three gases. No larger cell was tried, and no second code has repeated a film.", "lab_check": "Against hydroxyls' measured O 1s shifts in eight crystalline hydroxides and oxyhydroxides, r²SCAN's were 14% (0.16 eV) off on average, mostly too small, which passes our bar of 25%. LAK's and HSE06's were 12% off. In amorphous InGaZnO₄, ZnGa₂O₄ and ZnAl₂O₄, seven separations of O 1s from a metal's line, less the same in that metal's own oxide, were 92% (0.23 eV) off in r²SCAN, which misses that bar, though the sources themselves scatter by 0.1 to 0.3 eV. The shifts of metal–metal bonds in GaSe and InSe had the right sign and were 33% too small, but are too few for a test. No shift at a vacancy or a hydride was checked.", "series": "XPS shifts: added H atoms in amorphous In–Ga oxide (In:Ga = 1:1)", "cell": {"name": "cell 7, site 87", "atoms_with_no_defect": "In36 Ga36 O108", "side_Å": 13.26, "film's_density_g/cm³": 6.02}, "charge": "−1", "hydrogen_is": "H on metal", "atoms_within_4_Å_of_the_defect_or_described_below,_by_their_numbers_in_this_cell,_xyz_in_Å": "H 180: 0.00 0.00 0.00; Ga 67: -1.23 -0.92 -0.16; O 99: -0.54 2.29 -0.71; Ga 54: -0.05 2.32 1.10; O 128: 0.03 1.10 2.45; O 82: -1.92 -1.02 1.63; O 76: -0.61 -2.64 -0.40; O 139: 2.08 -1.78 -0.29; O 98: 2.21 1.02 -1.37; Ga 48: 0.71 1.92 -2.00; In 29: -0.08 -1.11 2.65; O 87: 0.66 -0.87 -2.71; Ga 49: 2.20 -0.78 -1.85; O 122: -2.49 -0.69 -1.50; O 159: 1.72 2.84 0.80; O 80: 2.00 -0.98 2.74; Ga 66: 1.12 -3.44 -0.40; O 154: -1.76 3.04 1.48; O 156: -0.42 1.64 -3.45; In 14: 3.49 -1.44 1.16", "about_this_form": ["This form came from a search for H on metal, which usually isn't the lowest at this charge: in r²SCAN a hydroxyl beside a metal–metal bond is often lower.", "The film doesn't go back once this defect is undone, so its changes include a lasting rearrangement."], "atoms": [{"line": "O 1s of atom 99", "is": "the most changed O within 4 Å", "neighbours_(and_how_many_O_each_metal_has)": "Ga at 1.83 Å (4 O), Ga at 1.88 Å (4 O), In at 2.18 Å (6 O)", "from_the_defect_Å": 2.45, "in_the_perfect_film": "Ga at 1.89 Å (4 O), Ga at 1.89 Å (4 O), Ga at 1.98 Å (5 O)", "moved_from_there_Å": 1.46, "initial-state_shift_in_r²SCAN_eV": -0.54, "of_which_the_change_from_the_perfect_film_eV": -0.74, "shift_with_the_hole_eV": {"r²SCAN": -0.38, "LAK": -0.4, "HSE06": -0.4}}, {"line": "Ga 2p of atom 67", "is": "the nearest metal to an H on metal", "neighbours": "O at 1.85, 1.85 and 1.92 Å; H at 1.54 Å; nearest metal In at 3.04 Å", "from_the_defect_Å": 1.54, "in_the_perfect_film": "O at 1.84, 1.88, 1.88 and 1.89 Å; nearest metal In at 3.18 Å", "moved_from_there_Å": 0.23, "initial-state_shift_in_r²SCAN_eV": -0.35, "of_which_the_change_from_the_perfect_film_eV": -0.35, "shift_with_the_hole_eV": {"r²SCAN": -0.41, "LAK": -0.46, "HSE06": -0.45}}], "other_atoms_within_4_Å": {"columns": "the atom (and its neighbours), its distance from the defect in Å, its initial-state shift in r²SCAN, and the change in that from the perfect film, in eV", "rows": ["Ga 54 (4 O) 2.57 -0.40 0.00", "O 128 (InGa2) 2.68 -0.35 -0.07", "O 82 (In2Ga) 2.71 -0.38 -0.11", "O 76 (Ga3) 2.74 -0.24 -0.26", "O 139 (InGa2) 2.75 -0.06 -0.20", "O 98 (InGa2) 2.79 -0.11 0.25", "Ga 48 (4 O, was 5 O) 2.86 -0.32 -0.30", "In 29 (5 O) 2.88 0.06 0.02", "O 87 (InGa, was InGa2) 2.92 -0.95 -0.72", "Ga 49 (4 O) 2.98 -0.35 -0.29", "O 122 (InGa2) 2.99 0.21 0.05", "O 159 (InGa2) 3.41 -0.55 -0.14", "O 80 (In3Ga) 3.53 0.05 0.05", "Ga 66 (5 O) 3.64 -0.19 -0.08", "O 154 (In2Ga) 3.81 -0.72 -0.48", "O 156 (In2Ga) 3.84 -0.06 -0.06", "In 14 (5 O) 3.95 -0.18 -0.01"]}, "initial-state_shifts_in_r²SCAN_of_the_cell's_108_O": {"mean_change_from_the_perfect_film_of_the_12_within_4_Å_eV": -0.2, "greatest_eV": {"here": 1.06, "at_the_same_sites_in_the_perfect_film": 1.08}, "number_over_+0.8_eV": {"here": 1, "at_the_same_sites_in_the_perfect_film": 2}}, "rough_addition_to_the_shifts_beside_the_defect_if_it_were_alone,_with_no_background_or_free_carriers,_as_a_point_charge_in_the_film's_calculated_static_permittivity_eV": -0.2, "mean_seconds_for_one_hole_on_16_vCPUs,_with_the_last_two_starting_from_r²SCAN's_orbitals": {"the start in PBEsol": 298, "r²SCAN": 508, "LAK": 646, "HSE06": 2999}, "run_times": ["r²SCAN ground state, with core levels and field gradients, in VASP, 2 runs (180 to 181 atoms): 663 to 1,332 s each on 16 vCPUs (AMD EPYC).", "single points with a core hole in r²SCAN, then LAK, then HSE06, in VASP, 2 runs (181 atoms): 4,368 to 4,537 s each on 16 vCPUs (AMD EPYC).", "LAK ground state, with core levels and field gradients, in VASP (181 atoms): 879 s on 16 vCPUs (AMD EPYC).", "HSE06 ground state, with core levels and field gradients, in VASP (181 atoms): 4,086 s on 16 vCPUs (AMD EPYC)."]}